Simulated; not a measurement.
{"material": "amorphous SiO₂/largely crystalline HfO₂ with an oxide layer of 75% Ga and 25% W", "family": "dipole layers between amorphous silica and largely crystalline hafnia", "design": {"dopant": "W", "codopant": "Ga", "share": 75}, "added_cations_1e14_per_cm2": {"Ga": 5.44, "W": 1.81}, "method": "Learned potentials made this structure. NEP89 quenched the two films, and PET-MAD relaxed them, and then, with every mass set to 25 u, melted the middle of the stack at 5000 K, held it at 3200 K for 4.5 ps, cooled it to 1400 K in 9 ps and then to 100 K, and relaxed it. r²SCAN at 500 eV (PAW, Γ point, dipole correction) then relaxed it for up to 12 steps, towards 0.12 eV/Å. Atoms tagged 0 stayed where the potentials put them, and those tagged 2 moved as one body. The undoped stacks' and crystalline oxides' values were calculated beforehand in the DFT code, with the same PAW files. A threshold shift is the vacuum step of a blank, which is the same stack with a layer of HfO₂, less this stack's.", "check_against_measurements": "This method missed its check: for six elements, differences between mean shifts were 0.32 V off, where 0.25 was allowed and predicting no change gives 0.44. That supports a large change's direction, and not its size. The other quantities are unchecked. No measured shift was compared for Ga. No measured shift was compared for W.", "limits": "There is no silicon channel, gate metal or fixed charge, and the layer was put at the interface by hand. The potentials have no explicit long-range electrostatics. PET-MAD's energies favour large dipoles more than r²SCAN's do, so it probably exaggerates differences between layers. The slab's free faces can set its gap. The melt's height is fixed by an assumed volume for each oxide, which the added thickness mostly repeats.", "note": "This is one small glass. Its step scatters from glass to glass by 0.6 to 1.2 V, depending on the layer, so only the mean of many is a prediction. A state's shares are as the DFT code divides it among the atoms, and another division would give other shares.", "zero_of_the_shifts": "The blank only adds HfO₂ to HfO₂, which should shift nothing, yet its vacuum step lies 0.26 ± 0.05 V from that of the stack with no layer, for an unknown cause. So the zero of these shifts is unsure by about that much, and those from the blank were mostly more negative than the measured ones.", "threshold_shift_of_all_cells_V": {"mean": 0.185, "standard_error": 0.071, "cells": 127, "mean_from_the_stack_with_no_layer": 0.453}, "r2SCAN": {"vacuum_step_hafnia_less_silica_eV": -1.879, "slab_gap_eV": 3.352, "highest_filled_state_shares": {"O": 0.96, "Si": 0.0, "Hf": 0.04, "Ga": 0.0, "W": 0.0}, "lowest_empty_state_shares": {"O": 0.39, "Si": 0.01, "Hf": 0.03, "Ga": 0.03, "W": 0.55}, "threshold_shift_V": 0.881, "largest_force_left_eV_per_angstrom": 0.299, "dopants": {"Ga": {"effective_coordination_number": 3.99, "oxygen_bond_angstrom": 1.869, "share_of_its_oxygens_on_Si": 0.26, "share_of_its_oxygens_on_Hf": 0.53}, "W": {"effective_coordination_number": 4.32, "oxygen_bond_angstrom": 1.819, "share_of_its_oxygens_on_Si": 0.11, "share_of_its_oxygens_on_Hf": 0.56}}, "Si_O_Si_bridges": 44, "oxygens_on_one_Si": 8, "O_O_bonds": 0}, "structure_from_the_learned_potentials": {"cell_angstrom": [10.5, 10.5, 29.0], "elements": "O O Si Si Si Si O Si O O O Si O O O O O O O O Si Si Si Si O O O O O O O Si O O O O O O Si O Si O O O Si Si Si Si O O Si Si Si O O O Si O O O O O O Si Si Si O O O O O O Hf O O O Hf O Hf O O Hf Hf O Hf O O O O Hf O Hf Hf O O O O O O O O O O O O O O O O Hf O O Hf Hf O Hf O O O O Hf Hf Hf O Hf Hf Hf Hf O O O O O O Hf O O O O Hf Hf O O Hf O O O O Ga O O O W O O Ga Ga O O O O O Ga Ga O Ga W", "tags": "01000011111001110101001001000010001001101101101111101111101100010011000011211122222122212221112211222121211111121222211212121221121122211211212111111111111111111111111", "positions_angstrom": [[1.488, 1.186, 6.869], [4.144, 1.471, 9.967], [5.208, 3.607, 6.214], [2.001, 6.512, 8.434], [0.108, 1.765, 7.564], [2.524, 10.424, 6.644], [10.128, 3.33, 11.284], [8.707, 9.447, 12.747], [3.617, 2.04, 12.666], [2.624, 10.498, 11.311], [6.923, 8.074, 10.301], [10.142, 4.735, 7.864], [2.964, 9.984, 8.162], [9.702, 8.077, 9.774], [4.706, 9.376, 9.892], [8.893, 7.842, 12.808], [0.076, 7.246, 5.07], [2.014, 10.454, 13.768], [6.92, 10.474, 6.082], [5.573, 9.232, 12.369], [5.449, 0.636, 6.416], [6.545, 5.991, 6.355], [4.395, 5.585, 11.415], [3.738, 6.014, 6.078], [5.057, 3.62, 7.83], [6.645, 3.87, 9.873], [7.717, 6.801, 5.599], [5.443, 2.107, 5.737], [2.614, 6.814, 5.246], [1.752, 9.341, 5.712], [1.869, 7.259, 9.867], [5.653, 4.68, 8.893], [9.348, 0.839, 7.055], [1.266, 7.563, 7.438], [6.306, 8.114, 14.76], [9.539, 5.99, 7.043], [3.376, 6.123, 7.663], [4.569, 7.179, 11.38], [9.582, 4.784, 10.827], [9.103, 8.836, 6.185], [5.46, 8.458, 10.957], [0.069, 1.669, 9.184], [10.342, 3.314, 7.084], [8.511, 9.875, 11.172], [6.876, 4.022, 11.461], [9.23, 7.217, 5.999], [3.134, 1.546, 11.21], [6.055, 9.454, 13.887], [4.442, 5.171, 9.846], [9.263, 4.631, 9.23], [0.435, 2.069, 10.721], [4.172, 0.146, 9.041], [1.351, 10.162, 12.285], [8.203, 4.931, 11.654], [0.019, 6.064, 11.222], [0.866, 8.641, 11.844], [0.468, 7.542, 10.681], [7.96, 9.428, 8.279], [1.974, 2.541, 10.712], [9.361, 7.983, 15.501], [6.523, 4.466, 5.788], [3.907, 4.44, 5.65], [3.986, 0.092, 5.896], [8.268, 8.895, 9.834], [1.427, 7.761, 5.822], [8.323, 10.082, 6.853], [5.684, 4.89, 12.168], [3.143, 4.976, 12.215], [5.176, 6.732, 5.888], [1.083, 5.178, 8.474], [6.45, 5.825, 8.006], [5.37, 0.556, 8.035], [7.492, 2.588, 19.872], [3.069, 1.272, 16.76], [7.479, 4.324, 22.108], [8.695, 7.86, 18.574], [3.405, 1.129, 14.6], [9.286, 6.11, 20.325], [7.48, 8.105, 23.487], [0.484, 6.858, 21.905], [3.979, 4.33, 22.117], [5.73, 5.44, 22.391], [3.977, 8.108, 23.492], [7.539, 10.139, 13.674], [5.73, 0.196, 22.399], [0.479, 4.329, 22.117], [9.229, 1.559, 23.88], [2.314, 3.009, 14.821], [2.228, 1.564, 23.887], [3.979, 2.86, 23.511], [5.729, 1.561, 23.877], [10.162, 8.007, 20.059], [7.676, 9.813, 18.8], [10.153, 1.255, 15.8], [2.229, 9.256, 23.924], [2.229, 4.008, 23.93], [0.77, 2.53, 18.072], [7.501, 4.394, 18.88], [9.226, 4.004, 23.929], [0.482, 9.583, 22.107], [3.972, 1.61, 21.924], [6.395, 9.131, 17.3], [2.228, 6.813, 23.87], [10.098, 5.245, 14.088], [7.478, 1.606, 21.922], [5.329, 2.976, 19.84], [7.806, 2.942, 14.976], [6.354, 8.337, 19.771], [3.502, 7.82, 16.544], [4.899, 1.688, 18.361], [5.74, 5.534, 20.394], [3.967, 6.859, 21.906], [4.043, 4.687, 19.667], [0.481, 8.106, 23.492], [5.731, 9.252, 23.919], [2.229, 0.202, 22.405], [7.479, 9.579, 22.101], [2.132, 4.35, 20.287], [9.209, 3.884, 16.822], [3.978, 9.583, 22.107], [7.42, 7.604, 16.304], [0.479, 2.859, 23.512], [2.091, 10.226, 18.352], [9.23, 6.809, 23.859], [0.831, 2.776, 20.179], [9.229, 5.44, 22.391], [2.229, 5.446, 22.396], [4.917, 8.038, 18.382], [8.465, 1.378, 18.494], [5.732, 4.006, 23.93], [5.064, 0.04, 14.574], [4.0, 9.962, 18.563], [5.727, 6.812, 23.858], [0.481, 1.611, 21.924], [7.479, 2.857, 23.508], [3.677, 3.478, 18.026], [6.329, 0.697, 19.578], [9.228, 9.249, 23.917], [1.888, 0.957, 19.898], [2.171, 3.241, 16.799], [9.231, 0.196, 22.4], [7.529, 5.552, 15.833], [7.478, 6.852, 21.903], [7.388, 6.423, 19.619], [1.272, 8.613, 19.142], [0.283, 0.814, 11.755], [1.816, 5.31, 16.706], [6.352, 6.625, 17.782], [6.451, 2.591, 13.918], [4.822, 2.88, 14.617], [8.75, 9.9, 16.886], [3.733, 5.582, 14.763], [2.59, 6.573, 15.666], [1.39, 7.32, 14.564], [1.065, 9.627, 16.548], [3.542, 3.91, 13.633], [9.556, 2.188, 17.292], [9.418, 3.024, 20.307], [6.886, 2.587, 12.188], [3.818, 6.44, 18.848], [9.196, 9.767, 20.278], [9.992, 9.923, 13.755], [10.026, 7.025, 14.003], [7.269, 4.103, 17.051], [6.237, 2.537, 17.29], [8.869, 4.425, 15.022], [10.048, 9.929, 15.67]]}, "structure_after_r2SCAN": {"cell_angstrom": [10.5, 10.5, 29.0], "elements": "O O Si Si Si Si O Si O O O Si O O O O O O O O Si Si Si Si O O O O O O O Si O O O O O O Si O Si O O O Si Si Si Si O O Si Si Si O O O Si O O O O O O Si Si Si O O O O O O Hf O O O Hf O Hf O O Hf Hf O Hf O O O O Hf O Hf Hf O O O O O O O O O O O O O O O O Hf O O Hf Hf O Hf O O O O Hf Hf Hf O Hf Hf Hf Hf O O O O O O Hf O O O O Hf Hf O O Hf O O O O Ga O O O W O O Ga Ga O O O O O Ga Ga O Ga W", "tags": "01000011111001110101001001000010001001101101101111101111101100010011000011211122222122212221112211222121211111121222211212121221121122211211212111111111111111111111111", "positions_angstrom": [[1.488, 1.186, 6.869], [4.167, 1.483, 9.951], [5.208, 3.607, 6.214], [2.001, 6.512, 8.434], [0.108, 1.765, 7.564], [2.524, 10.424, 6.644], [10.116, 3.367, 11.281], [8.705, 9.497, 12.567], [3.526, 2.166, 12.58], [2.594, 10.553, 11.226], [6.942, 8.099, 10.295], [10.142, 4.735, 7.864], [2.964, 9.984, 8.162], [9.702, 8.074, 9.734], [4.68, 9.331, 9.824], [8.743, 7.892, 12.582], [0.076, 7.246, 5.07], [2.025, 10.494, 13.676], [6.92, 10.474, 6.082], [5.631, 9.557, 12.187], [5.449, 0.636, 6.416], [6.545, 5.991, 6.355], [4.411, 5.691, 11.419], [3.738, 6.014, 6.078], [5.057, 3.62, 7.83], [6.564, 3.828, 9.926], [7.717, 6.801, 5.599], [5.443, 2.107, 5.737], [2.614, 6.814, 5.246], [1.752, 9.341, 5.712], [1.868, 7.238, 9.874], [5.653, 4.68, 8.893], [9.348, 0.839, 7.055], [1.266, 7.563, 7.438], [5.955, 8.485, 14.615], [9.539, 5.99, 7.043], [3.376, 6.123, 7.663], [4.674, 7.278, 11.506], [9.524, 4.802, 10.821], [9.103, 8.836, 6.185], [5.497, 8.538, 10.929], [0.02, 1.674, 9.175], [10.342, 3.314, 7.084], [8.513, 9.982, 11.032], [6.807, 4.001, 11.52], [9.23, 7.217, 5.999], [3.098, 1.606, 11.134], [6.032, 9.795, 13.717], [4.489, 5.307, 9.844], [9.242, 4.645, 9.22], [0.413, 2.118, 10.682], [4.172, 0.146, 9.041], [1.334, 10.192, 12.21], [8.137, 4.92, 11.634], [-0.042, 6.087, 11.225], [0.85, 8.679, 11.771], [0.456, 7.54, 10.655], [7.96, 9.428, 8.279], [1.95, 2.589, 10.591], [8.92, 8.072, 15.285], [6.523, 4.466, 5.788], [3.907, 4.44, 5.65], [3.986, 0.092, 5.896], [8.28, 8.896, 9.786], [1.427, 7.761, 5.822], [8.323, 10.082, 6.853], [5.616, 4.896, 12.192], [3.072, 5.177, 12.152], [5.176, 6.732, 5.888], [1.083, 5.178, 8.474], [6.45, 5.825, 8.006], [5.37, 0.556, 8.035], [6.728, 2.791, 19.522], [2.614, 1.414, 16.526], [6.703, 4.663, 21.828], [7.937, 8.042, 18.255], [3.2, 1.349, 14.504], [8.517, 6.337, 20.049], [6.704, 8.444, 23.207], [-0.292, 7.197, 21.626], [3.203, 4.668, 21.838], [4.954, 5.779, 22.112], [3.202, 8.447, 23.213], [7.636, 10.212, 13.627], [4.954, 0.535, 22.12], [-0.297, 4.668, 21.838], [8.453, 1.898, 23.6], [1.936, 3.09, 14.585], [1.452, 1.903, 23.607], [3.203, 3.199, 23.231], [4.954, 1.9, 23.598], [9.415, 8.219, 19.769], [6.892, 10.017, 18.572], [9.344, 1.359, 15.452], [1.454, 9.595, 23.644], [1.453, 4.347, 23.651], [0.21, 2.202, 17.801], [6.765, 4.616, 18.569], [8.45, 4.343, 23.649], [-0.294, 9.922, 21.828], [3.196, 1.95, 21.644], [5.615, 9.383, 17.114], [1.452, 7.152, 23.591], [9.726, 5.255, 14.014], [6.702, 1.945, 21.642], [4.595, 3.212, 19.633], [7.177, 3.279, 15.109], [5.611, 8.538, 19.528], [2.908, 8.157, 16.328], [4.151, 1.836, 18.196], [4.941, 5.817, 20.098], [3.191, 7.198, 21.627], [3.286, 4.855, 19.39], [-0.295, 8.445, 23.212], [4.955, 9.591, 23.639], [1.453, 0.541, 22.125], [6.703, 9.918, 21.821], [1.365, 4.514, 19.984], [8.888, 3.983, 16.783], [3.202, 9.922, 21.828], [6.936, 7.855, 16.238], [-0.297, 3.198, 23.232], [1.332, 10.518, 18.21], [8.454, 7.148, 23.58], [0.099, 2.938, 19.87], [8.453, 5.779, 22.112], [1.453, 5.785, 22.116], [4.17, 8.254, 18.129], [7.753, 1.462, 18.23], [4.956, 4.345, 23.65], [5.263, 0.654, 14.281], [3.237, 10.182, 18.428], [4.952, 7.151, 23.578], [-0.295, 1.95, 21.645], [6.703, 3.196, 23.228], [2.89, 3.562, 17.821], [5.577, 0.891, 19.43], [8.452, 9.588, 23.637], [1.204, 1.11, 19.875], [1.46, 3.293, 16.522], [8.455, 0.535, 22.121], [7.202, 5.814, 15.81], [6.702, 7.191, 21.624], [6.617, 6.623, 19.332], [0.55, 8.856, 18.915], [0.283, 0.872, 11.724], [1.197, 5.333, 16.53], [5.624, 6.876, 17.496], [6.038, 2.46, 13.949], [4.465, 3.141, 14.626], [7.989, 9.923, 16.561], [3.344, 5.727, 14.817], [2.135, 6.668, 15.678], [1.007, 7.302, 14.464], [0.347, 9.901, 16.413], [3.274, 4.13, 13.599], [8.895, 2.2, 17.036], [8.695, 3.19, 19.905], [6.809, 2.608, 12.328], [3.067, 6.515, 18.357], [8.437, 9.918, 20.015], [9.976, 9.904, 13.584], [9.678, 7.033, 13.886], [6.662, 4.216, 16.761], [5.625, 2.643, 17.269], [8.481, 4.626, 15.06], [9.399, 10.02, 15.41]]}, "run_times": ["melt and quench of 2 cells with the learned potential PET-MAD, 64 runs (167 atoms): 2,090 to 6,713 s each on 4 vCPUs (AMD EPYC, Intel Xeon).", "r²SCAN relaxation, 127 runs (167 atoms): 114 to 1,337 s each on 16 vCPUs (AMD EPYC, Intel Xeon).", "HSE06 single point, 4 runs (167 atoms): 432 to 1,443 s each on 16 vCPUs (AMD EPYC, Intel Xeon)."]}